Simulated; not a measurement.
{"formula": "BaSrPdO4", "space_group": "I4mm", "property": "orbital make-up of the electronic states", "method": {"name": "r²SCAN, with Löwdin's projections of the states", "program": "our DFT code", "known_error": "In our tests on 61 crystals, our DFT code and VASP agreed within 0.05 eV on a centre and 1 point on a share nine times in ten, but another choice of orbitals often changes a share by 10 to 60% of itself, and typically moves a centre by 0.1 eV, or by 0.3 for an early metal's d and 0.7 for a metal's p."}, "notes": ["Our DFT code projects the states on free atoms' orbitals, made orthogonal by Löwdin's method, and our own script averages over energy, so counts and shares are approximate.", "A shell's centre is the mean energy of the middle 80% of its filled states, over all its element's atoms, and its marks are the means around their 10% and 90% points. Its count includes its share of the bonds, so a formally empty shell has one too.", "What a shell has below the lowest energy that is counted, as in the 2s bands of N, O and F, is left out, so its count can be short.", "Energies are from the Fermi level, and states are counted down to −12 eV, or −17 for Ba 5p. A shell may have gaps between its marks, so its centre is a mean and needn't be a level. Weight in a distant band can pull a mark far out, and the centre too.", "Densities of states are of both spins, and are converged to about 5%, except beside narrow peaks and in dips. Those at the Fermi level are averaged over about 0.1 eV, so beside a steep edge they take in its tail.", "The rest of the states lies in shells that aren't named, such as most elements' outer s, or in no orbital, as between the atoms. Most metals' empty p shells aren't projected on, so their neighbours' counts and shares take in part of that weight.", "The empty d shells of Ba and Sr are projected on for the shares, and not for the counts.", "The d shells of Ba and Sr are wide enough to take in part of the neighbours' states, so their weight at the Fermi level can be too high.", "These states are calculated without spin–orbit coupling, which would split Ba 5p."], "values": {"filled_shells": {"Ba 5p": {"electrons_per_atom": 5.9, "centre_eV": -10.74, "lower_mark_eV": -11.0, "upper_mark_eV": -9.5}, "Pd 4d": {"electrons_per_atom": 7.9, "centre_eV": -3.69, "lower_mark_eV": -5.9, "upper_mark_eV": -0.4}, "O 2p": {"electrons_per_atom": 5.1, "centre_eV": -1.95, "lower_mark_eV": -5.1, "upper_mark_eV": -0.4}}, "states_at_the_fermi_level_per_eV_per_atom": 0.26, "mean_states_per_eV_per_atom_in_ranges_from_the_fermi_level": {"−1.5 to 0 eV": 1.21, "−0.3 to 0 eV": 0.99, "0 to 0.3 eV": 0.085, "0 to 1.5 eV": 0.1}, "shares_at_the_fermi_level_percent": {"O 2p": 59, "Pd 4d": 33, "Ba 5d": 1, "Sr 4d": 1, "the rest": 5}, "states_at_the_fermi_level_per_eV_per_atom_of_its_element": {"Ba 5d": 0.025, "Sr 4d": 0.019, "Pd 4d": 0.61, "O 2p": 0.27}}, "structure": {"cell": {"a": 3.997, "c": 12.86}, "sites": [["Ba", "2a", 0, 0, 0], ["Sr", "2a", 0, 0, 0.287], ["Pd", "2a", 0, 0, 0.6434], ["O", "2a", 0, 0, 0.4848], ["O", "2a", 0, 0, 0.8021], ["O", "4b", 0, 0.5, 0.1596]], "relaxed_in": "r²SCAN", "starting_structure": "a calculated one from the Alexandria database"}, "ground_state": {"method": "r²SCAN", "program": "our DFT code", "energy_above_hull_meV_per_atom": 63, "magnetic_order": "none"}, "notes_on_the_results": {"notes": ["Within 1.5 eV of the Fermi level the density of states, per eV and atom and averaged over about 0.1 eV, is highest (1.72) at −0.35 eV. It stays above half of that from −1.38 to −0.12 eV. Within 1.5 eV of the Fermi level it is lowest (0.057) at +0.20 eV."]}, "run_times": {"this_property": ["Our DFT code, r²SCAN single point with density of states, 2 runs (7 atoms, 9×9×9 k-mesh, 17×17×17 k-mesh for the density of states): 27 to 34 s each on 16 vCPUs (Intel Xeon).", "Of these, the runs added for the analysis of the shells (methods run: r²SCAN) used 9.1 vCPU-minutes.", "Of these, the runs added for the analysis of the Fermi level (methods run: r²SCAN) used 7.2 vCPU-minutes.", "A calculation may also rest on runs that weren't added for it."]}}